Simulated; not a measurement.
{"formula": "Zn3InGaO6", "space_group": "R3m", "property": "effective masses", "method": {"name": "r²SCAN without spin–orbit coupling or phonons, as the bare bands' conductivity masses, averaged over each edge's carriers at 300 K", "program": "The DFT code and BoltzTraP2 26.3.1"}, "notes": ["A carrier's mass is the harmonic mean over directions.", "The distance to the next band is the least at one k-point, among the states within 0.1 eV of the edge.", "Spin–orbit coupling on its heavy atoms can change the masses markedly.", "Values are capped at 50 mₑ. A heavier mass is only rough, and the interpolation's noise can make it far too light.", "The remaining notes are on the crystal's structure and ground state.", "The gap of an oxide of Zn, Cd, In or tetravalent Sn in r²SCAN is often half the real one."], "caution": "Some of these results are doubtful; see the notes after them.", "structure": {"cell": {"a": 3.288, "c": 41.391}, "sites": [["Zn", "3a", 0, 0, 0], ["Zn", "3a", 0, 0, 0.1243], ["Zn", "3a", 0, 0, 0.5197], ["In", "3a", 0, 0, 0.2599], ["Ga", "3a", 0, 0, 0.3955], ["O", "3a", 0, 0, 0.0624], ["O", "3a", 0, 0, 0.1719], ["O", "3a", 0, 0, 0.3481], ["O", "3a", 0, 0, 0.4431], ["O", "3a", 0, 0, 0.5671], ["O", "3a", 0, 0, 0.9528]], "relaxed_in": "r²SCAN", "starting_structure": "a calculated one from the Materials Project"}, "values": {"electron_mass_mₑ": 0.23, "electron_masses_by_direction_mₑ": {"in the ab plane": 0.23, "along c": 0.23}, "electron_density_of_states_mass_mₑ": 0.22, "effective_density_of_conduction_states_at_300_K_per_cm3": 2.7e+18, "conduction_bottom_at": "Γ", "distance_to_the_next_conduction_band_eV": 1.56, "hole_mass_mₑ": 2.2, "hole_masses_by_direction_mₑ": {"in the ab plane": 1.5, "along c": "over 50"}, "hole_density_of_states_mass_mₑ": 4.2, "effective_density_of_valence_states_at_300_K_per_cm3": 2.2e+20, "valence_top_at": "Γ", "distance_to_the_next_valence_band_eV": 0.0}, "measured": ["Measured on Zn3InGaO6 (R-3m): electron mass 0.2 m_e (Seebeck coefficient against carrier density)."], "ground_state": {"method": "r²SCAN", "program": "dft", "energy_above_hull_meV_per_atom": 14, "magnetic_order": "none"}, "notes_on_the_results": {"notes": ["Holes, whose edge lies at Γ: 1.47 mₑ in the ab plane and 1100 along c, with a harmonic mean of 2.20. Their density-of-states mass, with all bands and valleys, is 4.20 mₑ. Two bands meet at the edge.", "The gap of these bands, 1.56 eV, is well under HSE06's with spin–orbit coupling, 2.78, so a light band's mass is probably too light."], "on_the_method": {"known_error": "These bands' gap is far from HSE06's, which our tests don't cover, and a light band's mass can then be off by a factor of two or more."}}, "run_times": {"this_property": ["r²SCAN single point with band energies, 5 runs (11 atoms, 100 k-points): from 6 s (bands at 1 k-point) to 15 s (bands at 71 k-points) on 4 vCPUs (AMD EPYC), summing to 57 s.", "r²SCAN single point with band energies, 2 runs (11 atoms, 100 k-points, bands at 320 k-points): 24 to 26 s each on 16 vCPUs (AMD EPYC).", "BoltzTraP2, band interpolation and Boltzmann transport (11 atoms, 8 bands, 226 irreducible k-points): 17 s on 4 vCPUs (AMD EPYC).", "Together these used 18 vCPU-minutes."]}}